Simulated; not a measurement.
{"series": "Ions by the loss of X from As(O)X, in the gas", "what_changes": "the ligand X", "about": "These values are gathered from the members' own records, and the series may have further members that aren't given here. A pair of members is compared in the methods that have both. The methods disagree on it if two put it in opposite orders, each by more than any stated margin, and it's otherwise too close to tell if one is within that margin. Signs are counted likewise. A percentage is null where the mean size is within the margin. Agreement between methods doesn't show that they're right.", "quantities": [{"quantity": "the threshold at 0 K of dissociative attachment, with the electron on what is lost, in eV", "methods_and_checks": ["A threshold is the least energy that an electron has to bring for the parts at rest, with no barrier or resonance calculated, and a negative one means that the step gives out energy. Single points in PySCF, in a triple-zeta basis with diffuse functions (quadruple zeta for CCSD(T)), on ωB97X-D3(BJ) structures, with a shared spin–orbit shift and, unless the value is vertical, zero-point energy. A member may never have been made. Each ion has the lowest form that any start reached. Other isomers weren't searched for, and may lie lower. Thresholds of attachment aren't checked against measurements."], "members": [{"member": "e⁻ + As(O)H → AsO + H⁻ (X = H)", "ωB97M-V": 1.72, "PBE0-D3(BJ)": 1.83, "r²SCAN-D4": 1.76, "B2GP-PLYP-D3(BJ)": 1.87, "CCSD(T)": 1.78}, {"member": "e⁻ + AsOF → AsO + F⁻ (X = F)", "ωB97M-V": 1.51, "PBE0-D3(BJ)": 1.51, "r²SCAN-D4": 1.57, "B2GP-PLYP-D3(BJ)": 1.42, "CCSD(T)": 1.5}, {"member": "e⁻ + AsOCl → AsO + Cl⁻ (X = Cl)", "ωB97M-V": -0.15, "PBE0-D3(BJ)": -0.04, "r²SCAN-D4": -0.03, "B2GP-PLYP-D3(BJ)": -0.15, "CCSD(T)": -0.14}, {"member": "e⁻ + AsOBr → AsO + Br⁻ (X = Br)", "ωB97M-V": -0.47, "PBE0-D3(BJ)": -0.33, "r²SCAN-D4": -0.31, "B2GP-PLYP-D3(BJ)": -0.42, "CCSD(T)": -0.48}, {"member": "e⁻ + AsOI → AsO + I⁻ (X = I)", "ωB97M-V": -0.87, "PBE0-D3(BJ)": -0.68, "r²SCAN-D4": -0.67, "B2GP-PLYP-D3(BJ)": -0.75, "CCSD(T)": -0.84}, {"member": "e⁻ + AsO(OH) → AsO + OH⁻ (X = OH, hydroxo)", "ωB97M-V": 2.24, "PBE0-D3(BJ)": 2.29, "r²SCAN-D4": 2.29, "B2GP-PLYP-D3(BJ)": 2.15, "CCSD(T)": 2.16}], "agreement": {"margin": 0.05, "all methods": {"on_each_member's_sign": {"agree": 5, "disagree": 0, "too_close_to_tell": 1}, "on_each_pair's_order": {"agree": 15, "disagree": 0}}, "PBE0-D3(BJ) against ωB97M-V": {"on_each_member's_sign": {"agree": 5, "disagree": 0, "too_close_to_tell": 1}, "on_each_pair's_order": {"agree": 15, "disagree": 0}, "mean_difference": 0.1, "mean_absolute_difference_as_percent_of_the_mean_size": 8.6, "mean_absolute_difference_in_changes_between_members_as_percent_of_their_mean_size": 5.1}, "r²SCAN-D4 against ωB97M-V": {"on_each_member's_sign": {"agree": 5, "disagree": 0, "too_close_to_tell": 1}, "on_each_pair's_order": {"agree": 15, "disagree": 0}, "mean_difference": 0.105, "mean_absolute_difference_as_percent_of_the_mean_size": 9.1, "mean_absolute_difference_in_changes_between_members_as_percent_of_their_mean_size": 5.0}, "B2GP-PLYP-D3(BJ) against ωB97M-V": {"on_each_member's_sign": {"agree": 6, "disagree": 0}, "on_each_pair's_order": {"agree": 15, "disagree": 0}, "mean_difference": 0.0233, "mean_absolute_difference_as_percent_of_the_mean_size": 7.2, "mean_absolute_difference_in_changes_between_members_as_percent_of_their_mean_size": 7.9}, "CCSD(T) against ωB97M-V": {"on_each_member's_sign": {"agree": 6, "disagree": 0}, "on_each_pair's_order": {"agree": 15, "disagree": 0}, "mean_difference": 0.0, "mean_absolute_difference_as_percent_of_the_mean_size": 2.9, "mean_absolute_difference_in_changes_between_members_as_percent_of_their_mean_size": 3.5}}}, {"quantity": "the threshold at 0 K of dissociative ionisation, in eV", "methods_and_checks": ["A threshold is the least energy that an electron has to bring for the parts at rest, with no barrier or resonance calculated, and a negative one means that the step gives out energy. Single points in PySCF, in a triple-zeta basis with diffuse functions (quadruple zeta for CCSD(T)), on ωB97X-D3(BJ) structures, with a shared spin–orbit shift and, unless the value is vertical, zero-point energy. A member may never have been made. Each ion has the lowest form that any start reached. Other isomers weren't searched for, and may lie lower. The check that follows covers only the members that are marked as within it. On 16 measured thresholds of dissociative ionisation (of halomethanes, three hydrides and three carbonyls), ωB97M-V is off by a mean of 0.25 eV (2.1%), which passes the limit of 3% that was set beforehand, as do its trends."], "members": [{"member": "e⁻ + As(O)H → AsO⁺ + H + 2 e⁻ (X = H)", "ωB97M-V": 10.81, "PBE0-D3(BJ)": 10.9, "r²SCAN-D4": 10.94, "B2GP-PLYP-D3(BJ)": 10.64, "CCSD(T)": 10.77}, {"member": "e⁻ + AsOF → AsO⁺ + F + 2 e⁻ (X = F)", "ωB97M-V": 13.17, "PBE0-D3(BJ)": 13.22, "r²SCAN-D4": 13.36, "B2GP-PLYP-D3(BJ)": 13.04, "CCSD(T)": 13.11}, {"member": "e⁻ + AsOCl → AsO⁺ + Cl + 2 e⁻ (X = Cl)", "ωB97M-V": 11.77, "PBE0-D3(BJ)": 11.97, "r²SCAN-D4": 12.05, "B2GP-PLYP-D3(BJ)": 11.63, "CCSD(T)": 11.65}, {"member": "e⁻ + AsOBr → AsO⁺ + Br + 2 e⁻ (X = Br)", "ωB97M-V": 11.09, "PBE0-D3(BJ)": 11.43, "r²SCAN-D4": 11.52, "B2GP-PLYP-D3(BJ)": 11.08, "CCSD(T)": 11.05}, {"member": "e⁻ + AsOI → AsO⁺ + I + 2 e⁻ (X = I)", "ωB97M-V": 10.38, "PBE0-D3(BJ)": 10.78, "r²SCAN-D4": 10.84, "B2GP-PLYP-D3(BJ)": 10.43, "CCSD(T)": 10.37}, {"member": "e⁻ + AsO(OH) → AsO⁺ + OH + 2 e⁻ (X = OH, hydroxo)", "ωB97M-V": 12.27, "PBE0-D3(BJ)": 12.36, "r²SCAN-D4": 12.41, "B2GP-PLYP-D3(BJ)": 12.15, "CCSD(T)": 12.21}], "agreement": {"margin": 0.05, "all methods": {"on_each_member's_sign": {"agree": 6, "disagree": 0}, "on_each_pair's_order": {"agree": 15, "disagree": 0}}, "PBE0-D3(BJ) against ωB97M-V": {"on_each_member's_sign": {"agree": 6, "disagree": 0}, "on_each_pair's_order": {"agree": 15, "disagree": 0}, "mean_difference": 0.195, "mean_absolute_difference_as_percent_of_the_mean_size": 1.7, "mean_absolute_difference_in_changes_between_members_as_percent_of_their_mean_size": 13.7}, "r²SCAN-D4 against ωB97M-V": {"on_each_member's_sign": {"agree": 6, "disagree": 0}, "on_each_pair's_order": {"agree": 15, "disagree": 0}, "mean_difference": 0.272, "mean_absolute_difference_as_percent_of_the_mean_size": 2.3, "mean_absolute_difference_in_changes_between_members_as_percent_of_their_mean_size": 13.7}, "B2GP-PLYP-D3(BJ) against ωB97M-V": {"on_each_member's_sign": {"agree": 6, "disagree": 0}, "on_each_pair's_order": {"agree": 15, "disagree": 0}, "mean_difference": -0.0867, "mean_absolute_difference_as_percent_of_the_mean_size": 0.9, "mean_absolute_difference_in_changes_between_members_as_percent_of_their_mean_size": 7.9}, "CCSD(T) against ωB97M-V": {"on_each_member's_sign": {"agree": 6, "disagree": 0}, "on_each_pair's_order": {"agree": 15, "disagree": 0}, "mean_difference": -0.055, "mean_absolute_difference_as_percent_of_the_mean_size": 0.5, "mean_absolute_difference_in_changes_between_members_as_percent_of_their_mean_size": 3.3}}}, {"quantity": "the threshold at 0 K of dissociative attachment, with the electron on what remains, in eV", "methods_and_checks": ["A threshold is the least energy that an electron has to bring for the parts at rest, with no barrier or resonance calculated, and a negative one means that the step gives out energy. Single points in PySCF, in a triple-zeta basis with diffuse functions (quadruple zeta for CCSD(T)), on ωB97X-D3(BJ) structures, with a shared spin–orbit shift and, unless the value is vertical, zero-point energy. A member may never have been made. Each ion has the lowest form that any start reached. Other isomers weren't searched for, and may lie lower. Thresholds of attachment aren't checked against measurements."], "members": [{"member": "e⁻ + As(O)H → AsO⁻ + H (X = H)", "ωB97M-V": 1.2, "PBE0-D3(BJ)": 1.0, "r²SCAN-D4": 0.96, "B2GP-PLYP-D3(BJ)": 1.14, "CCSD(T)": 1.26}, {"member": "e⁻ + AsOF → AsO⁻ + F (X = F)", "ωB97M-V": 3.56, "PBE0-D3(BJ)": 3.32, "r²SCAN-D4": 3.38, "B2GP-PLYP-D3(BJ)": 3.54, "CCSD(T)": 3.6}, {"member": "e⁻ + AsOCl → AsO⁻ + Cl (X = Cl)", "ωB97M-V": 2.16, "PBE0-D3(BJ)": 2.07, "r²SCAN-D4": 2.07, "B2GP-PLYP-D3(BJ)": 2.13, "CCSD(T)": 2.13}, {"member": "e⁻ + AsOBr → AsO⁻ + Br (X = Br)", "ωB97M-V": 1.48, "PBE0-D3(BJ)": 1.52, "r²SCAN-D4": 1.54, "B2GP-PLYP-D3(BJ)": 1.58, "CCSD(T)": 1.54}, {"member": "e⁻ + AsOI → AsO⁻ + I (X = I)", "ωB97M-V": 0.77, "PBE0-D3(BJ)": 0.87, "r²SCAN-D4": 0.86, "B2GP-PLYP-D3(BJ)": 0.93, "CCSD(T)": 0.86}, {"member": "e⁻ + AsO(OH) → AsO⁻ + OH (X = OH, hydroxo)", "ωB97M-V": 2.66, "PBE0-D3(BJ)": 2.45, "r²SCAN-D4": 2.43, "B2GP-PLYP-D3(BJ)": 2.65, "CCSD(T)": 2.7}], "agreement": {"margin": 0.05, "all methods": {"on_each_member's_sign": {"agree": 6, "disagree": 0}, "on_each_pair's_order": {"agree": 15, "disagree": 0}}, "PBE0-D3(BJ) against ωB97M-V": {"on_each_member's_sign": {"agree": 6, "disagree": 0}, "on_each_pair's_order": {"agree": 15, "disagree": 0}, "mean_difference": -0.1, "mean_absolute_difference_as_percent_of_the_mean_size": 7.4, "mean_absolute_difference_in_changes_between_members_as_percent_of_their_mean_size": 13.5}, "r²SCAN-D4 against ωB97M-V": {"on_each_member's_sign": {"agree": 6, "disagree": 0}, "on_each_pair's_order": {"agree": 15, "disagree": 0}, "mean_difference": -0.0983, "mean_absolute_difference_as_percent_of_the_mean_size": 7.5, "mean_absolute_difference_in_changes_between_members_as_percent_of_their_mean_size": 13.7}, "B2GP-PLYP-D3(BJ) against ωB97M-V": {"on_each_member's_sign": {"agree": 6, "disagree": 0}, "on_each_pair's_order": {"agree": 15, "disagree": 0}, "mean_difference": 0.0233, "mean_absolute_difference_as_percent_of_the_mean_size": 3.2, "mean_absolute_difference_in_changes_between_members_as_percent_of_their_mean_size": 7.9}, "CCSD(T) against ωB97M-V": {"on_each_member's_sign": {"agree": 6, "disagree": 0}, "on_each_pair's_order": {"agree": 15, "disagree": 0}, "mean_difference": 0.0433, "mean_absolute_difference_as_percent_of_the_mean_size": 2.7, "mean_absolute_difference_in_changes_between_members_as_percent_of_their_mean_size": 3.6}}}]}